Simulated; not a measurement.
{"formula": "NiWO(PO4)2", "space_group": "Pnma", "property": "band gap and magnetic moments under pressure", "method": {"name": "r²SCAN+U (U = 2.4 eV on Ni and 3 eV on W), from cells of slightly less and more volume with the shape and atoms relaxed, at 0 K", "program": "dft", "known_error": "In our tests of r²SCAN on nine mostly stiff crystals without moments, the gap's dE/d ln V was on average 1.0 eV from the measured one and its dE/dP 7 meV per GPa, though a soft crystal's error per GPa can be many times that, and those tests say nothing of a magnet's slopes."}, "notes": ["The slopes leave out spin–orbit coupling, which can change them.", "The remaining notes are on the crystal's structure and ground state.", "In our tests on oxides of divalent Mn or Ni, the gap in r²SCAN with a U was mostly too narrow, by up to 1.8 eV.", "r²SCAN+U can choose the wrong magnetic order, or give one to a crystal that really has none."], "caution": "The crystal's structure or ground state is in some doubt; see the notes after the results.", "structure": {"cell": {"a": 13.904, "b": 6.336, "c": 7.818}, "sites": [["Ni", "4a", 0, 0, 0], ["W", "4c", 0.1273, 0.25, 0.356], ["P", "4c", 0.3203, 0.25, 0.3826], ["P", "4c", 0.4415, 0.25, 0.8432], ["O", "4c", 0.0255, 0.25, 0.5301], ["O", "4c", 0.0605, 0.25, 0.1633], ["O", "4c", 0.236, 0.25, 0.5207], ["O", "4c", 0.2446, 0.25, 0.2253], ["O", "4c", 0.4741, 0.25, 0.6597], ["O", "8d", 0.1211, 0.5549, 0.3795], ["O", "8d", 0.1237, 0.5482, 0.883]], "relaxed_in": "r²SCAN+U (U = 2.4 eV on Ni and 3 eV on W)", "starting_structure": "a calculated one from the Materials Project"}, "values": {"gap_slope_with_pressure_meV_per_GPa": null, "gap_slope_with_log_volume_eV": null, "least_direct_gap_slope_with_log_volume_eV": null, "log_moment_slope_with_log_volume": null, "hydrostatic_bulk_modulus_GPa": null}, "ground_state": {"method": "r²SCAN+U", "program": "dft", "energy_above_hull_meV_per_atom": 59, "band_gap_eV": 2.23, "band_gap_with_spin_orbit_eV": 2.15, "magnetic_order": "ferromagnetic", "kind_of_order_is_decided_in_this_method": false}, "notes_on_the_results": {"notes": ["Under pressure the structure rearranges, with atoms moving by up to 0.14 Å, so the numbers that follow may be far off, and don't count as results. With 2% less and more volume (steps of 0.02 in ln V), and the shape and atoms relaxed, in the same magnetic order, the pressure changes by +0.55 and −0.51 GPa, which is a bulk modulus of 26.5 GPa. Each 1% of volume changes a by 0.13%, b by 0.09% and c by 0.78%. The r²SCAN+U gap changes by −5 meV when squeezed and by +11 meV when stretched, so dE/d ln V is 0.41 eV and dE/dP is −15.3 meV per GPa. The least direct gap changes by −5 meV when squeezed and by +3 meV when stretched, so its dE/d ln V is 0.19 eV and its dE/dP is −7.3 meV per GPa. The integral of the spin density's size, which is 0.16 μB per atom, changes by +0.02% when squeezed and by 0.00% when stretched, so d ln m/d ln V is −0.01. The net moment doesn't change.", "The remaining notes are on the crystal's structure and ground state.", "The magnetic order is undecided, since the lowest states are too close to rank with confidence."]}, "run_times": {"this_property": ["r²SCAN+U relaxation in a fixed cell, 6 runs (52 atoms, 60 k-points, spin-polarised): from 2.4 min (4 steps) to 8.3 min (8 steps) on 16 vCPUs (Intel Xeon), summing to 32 min.", "r²SCAN+U single point with band energies, 3 runs (52 atoms, 60 k-points, spin-polarised): from 94 s to 3.8 min (both of those: bands at 36 k-points) on 16 vCPUs (Intel Xeon), summing to 7.5 min.", "Together these used 11 vCPU-hours."]}}